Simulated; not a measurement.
{"formula": "GeF2", "space_group": "Pnma", "property": "surface energy and band edges", "of": {"face": "(1 1 0)", "termination": "Ge, with F at 0.48 Å beneath it as cut"}, "method": {"name": "r²SCAN+rVV10 on a slab, with HSE06 for the band edges that are marked so", "program": "dft", "known_error": "In our tests on ten faces, ionisation energies were on average 0.4 eV off in HSE06 and 0.8 in r²SCAN, and up to 1.1 and 1.7 too low (MgO), and seven faces' affinities 0.3 and 0.4 eV off on average, and up to 0.9 and 1.2; the surface energy is untested."}, "notes": ["The cut parts groups that share a corner in the crystal, and leaves the bridging F on only one of them. Such a face may bond again in a way that wasn't found, and lie much lower.", "The band edges are the crystal's own, and leave out the face's states in the gap.", "Layers, chains or molecules can stay where the learned potential left them, with forces under the limit, so the outer atoms' moves are unsure.", "The cut breaks 4.8 Ge–F (1.96 Å) bonds per nm², for the two new faces together.", "The slab is bare and stoichiometric. A learned potential (PET-OMat) chose its cut and starting positions, from which r²SCAN+rVV10 relaxed it, with its middle held. A reconstruction may have been missed.", "The remaining notes are on the crystal's structure and ground state.", "The gap of a halide in r²SCAN+rVV10 is typically 25 to 35% too narrow, by our tests."], "caution": "Some of these results are doubtful; see the notes after them.", "values": {"surface_energy_J_per_m2": 0.24, "ionisation_energy_eV": 7.22, "electron_affinity_eV": 2.75, "ionisation_energy_hse06_eV": 7.58, "electron_affinity_hse06_eV": 2.37, "gap_at_face_eV": 4.37, "filled_surface_states_above_valence_top_eV": 0.1, "tensile_surface_stress_averaged_over_directions_N_per_m": -0.1, "outer_atoms_move_out_from_slab_middle_A": {"Ge": -0.47}}, "structure": {"cell": {"a": 8.271, "b": 5.224, "c": 4.285}, "sites": [["Ge", "4c", 0.1131, 0.25, 0.2612], ["F", "4a", 0, 0, 0], ["F", "4c", 0.2781, 0.25, 0.9819]], "relaxed_in": "r²SCAN+rVV10", "starting_structure": "a calculated one from the Materials Project", "slab": {"atoms": 60, "thickness_A": 22.1, "surface_cell": {"a": 4.29, "b": 9.78, "gamma": 90.0}}}, "ground_state": {"method": "r²SCAN+rVV10", "program": "dft", "energy_above_hull_meV_per_atom": 28, "magnetic_order": "none"}, "notes_on_the_results": {"notes": ["Relaxing forms new Ge–F bonds of 2.02 Å in place of severed ones.", "The surface stress isn't converged with thickness: a thinner slab gives 0.2 N/m.", "The remaining notes are on the crystal's structure and ground state.", "Another structure of this formula, a measured one (COD 1528938) in space group P2_12_12_1, lies 7 meV per atom below the crystal."]}, "run_times": {"this_property": ["The learned potential PET-OMat, first guess at the structure, which DFT may not use (12 atoms): 12 s on 4 vCPUs (AMD EPYC).", "The learned potential PET-OMat, screening and relaxations of candidate slabs, 4 runs (at most 128 atoms): from 87 s (1 face) to 10 min (12 faces) on 16 vCPUs, summing to 22 min.", "r²SCAN+rVV10 relaxation in a fixed cell, 10 runs (cell with vacuum): from 29 s (36 atoms, 8 k-points, 8 steps) to 4.0 min (144 atoms, 4 k-points, 12 steps) on 16 vCPUs (AMD EPYC), summing to 15 min.", "r²SCAN+rVV10 single point, 14 runs (cell with vacuum): from 13 s (60 atoms, 3 k-points) to 2.4 min (192 atoms, 6 k-points) on 16 vCPUs (AMD EPYC), summing to 9.6 min.", "r²SCAN+rVV10 single point, 6 runs: from 8 s (12 atoms, 90 k-points) to 31 s (36 atoms, 6 k-points, cell with vacuum) on 4 vCPUs (AMD EPYC), summing to 1.7 min.", "r²SCAN+rVV10 single point with band energies, 5 runs (cell with vacuum): from 70 s (60 atoms, 15 k-points, bands at 21 k-points) to 4.4 min (192 atoms, 6 k-points, bands at 17 k-points) on 16 vCPUs (AMD EPYC), summing to 12 min.", "r²SCAN+rVV10 single point with band energies, 2 runs (12 atoms, bands at 1 k-point): 7 s (54 k-points) and 8 s (32 k-points) on 4 vCPUs (AMD EPYC).", "HSE06 single point with band energies (12 atoms, 32 k-points, bands at 2 k-points): 13 s on 16 vCPUs (AMD EPYC).", "HSE06 single point, 4 runs (cell with vacuum): from 54 s (36 atoms, 6 k-points) to 1.9 min (96 atoms, 2 k-points) on 16 vCPUs (AMD EPYC), summing to 5.3 min.", "Together these used 17 vCPU-hours.", "These runs were for 5 cuts of its faces together."]}}